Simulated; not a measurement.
{"formula": "AgCrO3F", "space_group": "C2/m", "property": "refractive index and optical absorption", "method": {"name": "r²SCAN by independent particles, moved to HSE06's gap, without excitons, local fields, phonons or spin–orbit coupling", "program": "dft", "known_error": "In our tests on 54 crystals with direct gaps over 1.2 eV, it missed the refractive index measured below the gap by 3% on average, while Abbe numbers were about a quarter too high, and absorption near the edge was often only half the measured."}, "notes": ["Local fields would lower the index and the absorption most for light polarised perpendicular to its layers. In our tests on four layered semiconductors, that index less the one within the layers was 0.2 to 0.6 too high, so a large birefringence may be half the real one, and a small one many times too small or of the wrong sign.", "The chromate ion also absorbs light below this gap, by an excitation within the ion, so the gap is no edge of absorption. The onsets and the Abbe number are then too high, and the index too low.", "The onsets share the error of HSE06's gap. We have no test on chromates, and in our tests on 35 oxides of other early transition metals with wide gaps, HSE06 lay 1.0 eV above the measured edge of absorption on average.", "Coordinates of k are in the reciprocal axes of the conventional cell.", "The remaining notes are on the crystal's structure and ground state.", "The gap in r²SCAN is typically 20 to 30% too narrow, by our tests."], "caution": "The crystal's structure or ground state is in some doubt; see the notes after the results.", "values": {"refractive_index_at_long_wavelengths": 2.17, "electronic_permittivity": 4.7, "refractive_index_at_589_nm": 2.33, "refractive_index_at_589_nm_by_polarisation": {"perpendicular to the ab plane": 2.04, "along b": 2.41, "along a": 2.5}, "birefringence_at_long_wavelengths": 0.364, "birefringence_at_589_nm": 0.461, "abbe_number": 8.2, "onset_of_direct_absorption_at_1_per_μm_eV": 2.86, "onset_above_band_gap_eV": 0.08, "onset_of_direct_absorption_at_10_per_μm_eV": 3.25, "direct_absorption_at_589_nm_per_μm": 0, "efficiency_of_an_ideal_solar_cell_0.5_μm_thick_by_direct_absorption_percent": 5.9}, "structure": {"cell": {"a": 9.501, "b": 7.634, "c": 4.923, "beta": 98.61}, "sites": [["Ag", "4g", 0, 0.2331, 0], ["Cr", "4i", 0.2873, 0, 0.39], ["O", "4i", 0.1197, 0, 0.2633], ["O", "8j", 0.1378, 0.3269, 0.7064], ["F", "4i", 0.3155, 0, 0.7504]], "relaxed_in": "r²SCAN", "starting_structure": "a calculated one from the Open Quantum Materials Database"}, "ground_state": {"method": "r²SCAN", "program": "dft", "energy_above_hull_meV_per_atom": 18, "magnetic_order": "none"}, "notes_on_the_results": {"notes": ["Every transition is moved up by 1.12 eV, which makes the least direct gap 2.85 eV, as in HSE06. The band gap in HSE06 is 2.78 eV, and without phonons nothing is absorbed between the two.", "The transition across r²SCAN's least direct gap, at the zone-boundary point k = (1, 0, −0.5), is weak: its Kane energy 2|p|²/m is 0.11 eV, as a mean over polarisations. The first transition at that point whose mean Kane energy is 1 eV or more lies 2.41 eV higher.", "Some polarisation reaches 1 per μm at 2.85 eV, and at 3.06 eV all of them do, a spread of 0.21 eV. The first polarisation lies along b and the last at 31° from c, 90° apart.", "Up to 10 eV, the mean ε₂, smoothed, has peaks of 4.8 at 3.8 eV, 5.6 at 4.3 eV, 7.0 at 5.5 eV and 3.8 at 8.4 eV.", "Sunlight (AM1.5G) offers 3.2 mA/cm² above the band gap of 2.78 eV, of which a film 500 nm thick on a mirror, with no reflection at its front, absorbs 2.6 by direct transitions. With only the radiative loss of a perfect absorber with that gap, a film's efficiency would be 5.9%.", "The remaining notes are on the crystal's structure and ground state.", "The crystal's relaxation moved far from the starting structure."]}, "run_times": {"this_property": ["HSE06 single point with band energies (12 atoms, 54 k-points, bands at 7 k-points): 25 s on 16 vCPUs (AMD EPYC).", "r²SCAN single point with independent-particle optics, 2 runs (12 atoms, 105 k-points): 25 s (1 k-point for the optics, 28 empty bands) and 4.1 min (48 empty bands) on 4 vCPUs (AMD EPYC).", "Together these used 25 vCPU-minutes."]}}